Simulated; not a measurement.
{"material": "Pa-3 PdAs₂(100) on P6₃/mmc Zn(0001)", "family": "joints between two conductors", "design": {"substrate": "Zn", "film": "PdAs2", "fit": 1}, "method": "One abrupt interface between two stoichiometric slabs in vacuum, at 0 K, with the film strained to the substrate. Each crystal was relaxed beforehand in r²SCAN+rVV10 in VASP. The learned potential PET-MAD ranked its faces and endings, and with D3 chose the arrangement, and but for a ferromagnet set the film's thinning and inner displacements and each slab's far face, which DFT holds as they are. r²SCAN+rVV10 in our DFT code (PAW, 480 eV, dipole correction) relaxed up to 6 Å on each side of the interface, and the same atoms of each slab alone, for up to three pairs of endings. The values are those of the pair with the highest work of separation less what its two cuts cost in the potential.", "check_against_measurements": {"summary": "The works were compared with published values for 30 pairs. The 6 pairs of solid elements, whose values rest on estimated surface energies, were 0.27 J/m² off (root mean square), but the 24 of a metal on a carbide, nitride or boride, mostly measured as liquid drops and then raised by 28% (the median by which the solid metals' calculated surface energies exceed their liquids' measured surface tensions), were 1.3 J/m² too high on average, and their differences hardly beat predicting none (1.15 against 1.26 J/m²). The work functions of 41 faces, nearly all of elements, were 0.31 eV off, and 0.11 eV too low on average. Works between other compounds, and the distance, are unchecked. About a fifth of the library was added after this comparison: most of its magnets, ordered alloys and semimetals, every crystal of over 24 atoms, and those with Pr, Nd or a noble gas.", "properties": {"work of separation": {"bar": "missed, with an error in a change of 1.18 J/m², against a bar of 0.45 and 1.44 for predicting no change", "least_change_taken_as_resolved": "1.45 J/m²"}, "contact potential": {"bar": "missed, with an error in a change of 0.41 eV, against a bar of 0.30 and 0.82 for predicting no change", "least_change_taken_as_resolved": "0.45 eV"}}}, "warnings": ["Nothing tests whether the two crystals would react, or whether this interface could be grown. Other faces, endings or oxygen contents can give very different values."], "substrate": {"formula": "Zn", "space_group": "P6_3/mmc", "lattice_lengths_A": [2.628, 2.628, 4.727], "face": "(0001)", "cells_in_the_ending": 1, "outer_planes_before_relaxing": "Zn, Zn at 2.4 Å", "bare_work_function_eV": 4.23}, "film": {"formula": "PdAs2", "space_group": "Pa-3", "lattice_lengths_A": [6.01, 6.01, 6.01], "face": "(100)", "cells_in_the_ending": 1, "outer_planes_before_relaxing": "As₂, Pd₂ at 0.7 Å, As₂ at 1.4 Å", "bare_work_function_eV": 5.13}, "fit": "4 cells of PdAs₂(100) on 24 of Zn(0001), with [001] along [17-80], in 143.5 Å² and 216 atoms; the film is strained by +4.4% and −4.9% in the plane and +0.8% along its normal", "values": {"work_of_separation_J_per_m2": 1.18, "shortest_distance_across_A": 2.46, "contact_potential_eV": 0.9}, "standard_errors": {}, "definitions": {"work_of_separation_J_per_m2": "The energy to part the interface into two relaxed slabs, with the film still strained.", "shortest_distance_across_A": "The shortest distance between an atom of the substrate and one of the film.", "contact_potential_eV": "The film's work function less the substrate's, on the bare faces that join."}, "search": ["the learned potential PET-MAD, with D3's dispersion, relaxed 32 placings, and has a work of separation of 1.47 J/m² for this one", "Zn ends, before relaxing and in one cell of its face, in Zn, Zn at 2.4 Å", "PdAs₂ ends, before relaxing and in one cell of its face, in As₂, Pd₂ at 0.7 Å, As₂ at 1.4 Å"], "other_endings": [], "bonding": "shortest distance across 2.46 Å (As–Zn, the film's atom first); contacts within 1.17 times their covalent radii and 0.7 Å of both atoms' shortest: As–Zn 9.8 per nm² at 2.46–2.78 Å, Pd–Zn 8.4 per nm² at 2.72–2.98 Å", "structure": {"cell_A": [[-10.511, -4.551, 0.0], [0.0, -13.654, 0.0], [0.0, 0.0, 35.84]], "symbols": "Zn Zn Zn Zn Zn Zn Zn Zn Zn Zn Zn Zn Zn Zn Zn Zn Zn Zn Zn Zn Zn Zn Zn Zn Zn Zn Zn Zn Zn Zn Zn Zn Zn Zn Zn Zn Zn Zn Zn Zn Zn Zn Zn Zn Zn Zn Zn Zn Zn Zn Zn Zn Zn Zn Zn Zn Zn Zn Zn Zn Zn Zn Zn Zn Zn Zn Zn Zn Zn Zn Zn Zn Zn Zn Zn Zn Zn Zn Zn Zn Zn Zn Zn Zn Zn Zn Zn Zn Zn Zn Zn Zn Zn Zn Zn Zn Zn Zn Zn Zn Zn Zn Zn Zn Zn Zn Zn Zn Zn Zn Zn Zn Zn Zn Zn Zn Zn Zn Zn Zn As As Pd Pd As As As As Pd Pd As As As As Pd Pd As As As As Pd Pd As As As As Pd Pd As As As As Pd Pd As As As As Pd Pd As As As As Pd Pd As As As As Pd Pd As As As As Pd Pd As As As As Pd Pd As As As As Pd Pd As As As As Pd Pd As As As As Pd Pd As As As As Pd Pd As As As As Pd Pd As As", "substrate_atoms": 120, "positions_from_the_learned_potential_A": [[-7.89, -15.17, 6.97], [-9.2, -14.41, 9.35], [-7.88, -15.17, 11.64], [-9.23, -14.38, 13.87], [-7.94, -15.22, 15.95], [-5.26, -15.17, 6.97], [-6.57, -14.41, 9.35], [-5.26, -15.17, 11.64], [-6.53, -14.46, 13.94], [-5.26, -15.22, 16.39], [-6.58, -12.9, 6.97], [-7.89, -12.14, 9.35], [-6.57, -12.9, 11.64], [-7.9, -12.13, 13.95], [-6.64, -12.89, 16.07], [-7.89, -10.62, 6.97], [-9.2, -9.86, 9.35], [-7.88, -10.62, 11.64], [-9.12, -9.85, 13.94], [-7.8, -10.61, 16.53], [-3.95, -12.9, 6.97], [-5.26, -12.14, 9.35], [-3.94, -12.9, 11.64], [-5.21, -12.14, 13.94], [-3.93, -12.87, 16.21], [-5.26, -10.62, 6.97], [-6.57, -9.86, 9.35], [-5.26, -10.62, 11.64], [-6.52, -9.91, 13.93], [-5.22, -10.61, 16.76], [-6.58, -8.34, 6.97], [-7.89, -7.59, 9.35], [-6.57, -8.34, 11.64], [-7.85, -7.52, 13.92], [-6.45, -8.42, 16.09], [-7.89, -6.07, 6.97], [-9.2, -5.31, 9.35], [-7.88, -6.07, 11.64], [-9.22, -5.3, 14.46], [-7.72, -5.96, 16.46], [-1.32, -12.9, 6.97], [-2.63, -12.14, 9.35], [-1.31, -12.9, 11.64], [-2.58, -12.11, 14.07], [-1.13, -12.95, 16.24], [-2.64, -10.62, 6.97], [-3.95, -9.86, 9.35], [-2.63, -10.62, 11.64], [-3.94, -9.88, 14.24], [-2.62, -10.64, 16.57], [-3.95, -8.34, 6.97], [-5.26, -7.59, 9.35], [-3.94, -8.34, 11.64], [-5.22, -7.62, 13.86], [-3.7, -8.35, 16.39], [-5.26, -6.07, 6.97], [-6.57, -5.31, 9.35], [-5.26, -6.07, 11.64], [-6.61, -5.29, 13.88], [-5.21, -6.0, 16.02], [-6.58, -3.79, 6.97], [-7.89, -16.69, 9.35], [-6.57, -3.79, 11.64], [-7.9, -16.76, 13.86], [-6.28, -3.91, 17.2], [-0.01, -10.62, 6.97], [-1.32, -9.86, 9.35], [-0.0, -10.62, 11.64], [-1.38, -9.84, 13.87], [-0.04, -10.43, 16.02], [-1.32, -8.34, 6.97], [-2.63, -7.59, 9.35], [-1.31, -8.34, 11.64], [-2.64, -7.61, 13.89], [-1.17, -8.21, 17.04], [-2.64, -6.07, 6.97], [-3.95, -5.31, 9.35], [-2.63, -6.07, 11.64], [-3.95, -5.27, 13.85], [-2.54, -6.12, 16.02], [-3.95, -3.79, 6.97], [-5.26, -3.04, 9.35], [-3.94, -3.79, 11.64], [-5.3, -3.06, 14.0], [-3.9, -3.76, 16.23], [-9.2, -12.9, 6.97], [-0.0, -7.59, 9.35], [-9.2, -12.9, 11.64], [-0.04, -7.61, 13.99], [-9.16, -12.83, 16.48], [-0.01, -6.07, 6.97], [-1.32, -5.31, 9.35], [-0.0, -6.07, 11.64], [-1.28, -5.26, 13.92], [-10.44, -10.61, 16.07], [-1.32, -3.79, 6.97], [-2.63, -3.04, 9.35], [-1.31, -3.79, 11.64], [-2.6, -3.02, 13.97], [-1.26, -3.74, 16.39], [-2.64, -1.52, 6.97], [-3.95, -14.41, 9.35], [-2.63, -1.52, 11.64], [-3.92, -14.43, 13.99], [-2.6, -1.55, 16.3], [-9.2, -8.34, 6.97], [-0.0, -3.04, 9.35], [-9.2, -8.34, 11.64], [-10.49, -7.52, 13.91], [-9.14, -8.25, 16.05], [-0.01, -1.52, 6.97], [-1.32, -0.76, 9.35], [-0.0, -1.52, 11.64], [-1.29, -0.76, 13.97], [-10.51, -6.1, 16.96], [-9.2, -17.45, 6.97], [-0.0, -12.14, 9.35], [-9.2, -17.45, 11.64], [-10.48, -16.72, 13.96], [-9.11, -17.46, 16.72], [-1.37, -2.59, 28.87], [-4.63, -2.45, 28.87], [-0.3, -6.56, 28.04], [-4.29, -4.75, 28.04], [-1.86, -4.56, 27.53], [-9.03, -9.48, 27.51], [-10.41, -6.63, 25.8], [-3.21, -1.78, 25.79], [-2.97, -7.64, 25.1], [-1.65, -3.68, 25.1], [-3.39, -5.26, 24.39], [-0.08, -5.55, 24.39], [-1.38, -2.7, 22.81], [-4.71, -2.41, 22.81], [-0.33, -6.52, 22.09], [-4.27, -4.81, 22.09], [-1.89, -4.62, 21.42], [-9.09, -9.47, 21.42], [-10.37, -6.61, 19.74], [-3.22, -1.84, 19.76], [-2.92, -7.64, 19.0], [-1.58, -3.64, 19.14], [-3.25, -5.2, 18.37], [-10.5, -9.99, 18.45], [-6.63, -4.87, 28.87], [-9.88, -4.72, 28.87], [-5.56, -8.83, 28.04], [-9.55, -7.02, 28.04], [-7.11, -6.84, 27.53], [-3.77, -7.21, 27.51], [-5.16, -4.36, 25.8], [-8.46, -4.05, 25.79], [-8.22, -9.92, 25.1], [-6.9, -5.96, 25.1], [-8.65, -7.53, 24.39], [-5.34, -7.82, 24.39], [-6.65, -4.99, 22.79], [-9.97, -4.67, 22.79], [-5.57, -8.8, 22.06], [-9.51, -7.06, 22.09], [-7.13, -6.89, 21.37], [-3.83, -7.21, 21.34], [-5.1, -4.35, 19.74], [-8.47, -4.07, 19.75], [-8.16, -9.91, 19.13], [-6.85, -5.89, 19.05], [-8.52, -7.54, 18.42], [-5.31, -7.78, 18.35], [-9.26, -12.84, 28.87], [-2.0, -8.14, 28.87], [-8.19, -16.8, 28.04], [-1.67, -10.44, 28.04], [-9.74, -14.8, 27.53], [-6.4, -15.17, 27.51], [-7.78, -12.32, 25.8], [-0.58, -7.47, 25.79], [-0.34, -13.33, 25.1], [-9.53, -13.92, 25.1], [-0.76, -10.95, 24.39], [-7.96, -15.79, 24.39], [-9.28, -12.97, 22.79], [-2.09, -8.1, 22.79], [-8.22, -16.75, 22.08], [-1.65, -10.49, 22.07], [-9.79, -14.86, 21.36], [-6.47, -15.17, 21.39], [-7.79, -12.31, 19.71], [-0.58, -7.44, 19.71], [-0.29, -13.35, 18.99], [-9.55, -13.85, 19.03], [-0.74, -10.96, 18.41], [-7.95, -15.72, 18.42], [-4.0, -10.56, 28.87], [-7.25, -10.41, 28.87], [-2.93, -14.52, 28.04], [-6.92, -12.71, 28.04], [-4.49, -12.53, 27.53], [-1.14, -12.89, 27.51], [-2.53, -10.04, 25.8], [-5.84, -9.74, 25.79], [-5.59, -15.61, 25.1], [-4.27, -11.65, 25.1], [-6.02, -13.22, 24.39], [-2.71, -13.51, 24.39], [-4.02, -10.69, 22.79], [-7.32, -10.37, 22.81], [-2.96, -14.48, 22.07], [-6.91, -12.77, 22.07], [-4.53, -12.59, 21.37], [-1.21, -12.9, 21.34], [-2.56, -10.02, 19.75], [-5.79, -9.77, 19.7], [-5.58, -15.64, 19.08], [-4.23, -11.65, 19.03], [-5.93, -13.26, 18.4], [-2.68, -13.55, 18.41]], "relaxed_positions_A": [[-7.89, -15.17, 6.97], [-9.2, -14.41, 9.35], [-7.88, -15.17, 11.64], [-9.23, -14.37, 13.89], [-7.93, -15.2, 16.04], [-5.26, -15.17, 6.97], [-6.57, -14.41, 9.35], [-5.26, -15.17, 11.64], [-6.54, -14.47, 13.98], [-5.24, -15.25, 16.4], [-6.58, -12.9, 6.97], [-7.89, -12.14, 9.35], [-6.57, -12.9, 11.64], [-7.9, -12.14, 13.96], [-6.62, -12.9, 16.15], [-7.89, -10.62, 6.97], [-9.2, -9.86, 9.35], [-7.88, -10.62, 11.64], [-9.15, -9.87, 13.98], [-7.83, -10.62, 16.53], [-3.95, -12.9, 6.97], [-5.26, -12.14, 9.35], [-3.94, -12.9, 11.64], [-5.25, -12.14, 13.98], [-3.92, -12.9, 16.21], [-5.26, -10.62, 6.97], [-6.57, -9.86, 9.35], [-5.26, -10.62, 11.64], [-6.54, -9.9, 13.95], [-5.21, -10.65, 16.72], [-6.58, -8.34, 6.97], [-7.89, -7.59, 9.35], [-6.57, -8.34, 11.64], [-7.85, -7.55, 13.96], [-6.48, -8.43, 16.16], [-7.89, -6.07, 6.97], [-9.2, -5.31, 9.35], [-7.88, -6.07, 11.64], [-9.18, -5.32, 14.12], [-7.8, -5.94, 16.43], [-1.32, -12.9, 6.97], [-2.63, -12.14, 9.35], [-1.31, -12.9, 11.64], [-2.62, -12.12, 13.99], [-1.22, -12.91, 16.25], [-2.64, -10.62, 6.97], [-3.95, -9.86, 9.35], [-2.63, -10.62, 11.64], [-3.94, -9.86, 14.04], [-2.63, -10.63, 16.4], [-3.95, -8.34, 6.97], [-5.26, -7.59, 9.35], [-3.94, -8.34, 11.64], [-5.23, -7.61, 13.9], [-3.77, -8.38, 16.39], [-5.26, -6.07, 6.97], [-6.57, -5.31, 9.35], [-5.26, -6.07, 11.64], [-6.59, -5.3, 13.87], [-5.28, -5.99, 16.04], [-6.58, -3.79, 6.97], [-7.89, -16.69, 9.35], [-6.57, -3.79, 11.64], [-7.89, -16.73, 13.91], [-6.33, -3.89, 17.24], [-0.01, -10.62, 6.97], [-1.32, -9.86, 9.35], [0.0, -10.62, 11.64], [-1.35, -9.84, 13.92], [-0.03, -10.48, 16.07], [-1.32, -8.34, 6.97], [-2.63, -7.59, 9.35], [-1.31, -8.34, 11.64], [-2.63, -7.59, 13.89], [-1.23, -8.25, 17.0], [-2.64, -6.07, 6.97], [-3.95, -5.31, 9.35], [-2.63, -6.07, 11.64], [-3.95, -5.28, 13.87], [-2.59, -6.13, 16.07], [-3.95, -3.79, 6.97], [-5.26, -3.04, 9.35], [-3.94, -3.79, 11.64], [-5.28, -3.06, 13.95], [-3.91, -3.79, 16.24], [-9.2, -12.9, 6.97], [-0.0, -7.59, 9.35], [-9.2, -12.9, 11.64], [-0.03, -7.59, 13.98], [-9.18, -12.86, 16.5], [-0.01, -6.07, 6.97], [-1.32, -5.31, 9.35], [0.0, -6.07, 11.64], [-1.3, -5.28, 13.96], [-10.47, -10.62, 16.17], [-1.32, -3.79, 6.97], [-2.63, -3.04, 9.35], [-1.31, -3.79, 11.64], [-2.61, -3.04, 13.95], [-1.26, -3.71, 16.43], [-2.64, -1.52, 6.97], [-3.95, -14.41, 9.35], [-2.63, -1.52, 11.64], [-3.92, -14.44, 13.94], [-2.6, -1.56, 16.26], [-9.2, -8.34, 6.97], [-0.0, -3.04, 9.35], [-9.2, -8.34, 11.64], [-10.49, -7.55, 13.93], [-9.15, -8.28, 16.12], [-0.01, -1.52, 6.97], [-1.32, -0.76, 9.35], [0.0, -1.52, 11.64], [-1.28, -0.78, 13.99], [-10.5, -6.01, 16.85], [-9.2, -17.45, 6.97], [-0.0, -12.14, 9.35], [-9.2, -17.45, 11.64], [-10.49, -16.71, 13.95], [-9.16, -17.44, 16.49], [-1.38, -2.6, 28.89], [-4.63, -2.46, 28.9], [-0.31, -6.56, 28.07], [-4.3, -4.75, 28.07], [-1.87, -4.57, 27.56], [-9.04, -9.49, 27.54], [-10.42, -6.64, 25.82], [-3.22, -1.78, 25.82], [-2.98, -7.65, 25.13], [-1.65, -3.69, 25.13], [-3.4, -5.26, 24.41], [-0.09, -5.56, 24.42], [-1.4, -2.72, 22.84], [-4.73, -2.41, 22.84], [-0.34, -6.54, 22.14], [-4.29, -4.81, 22.13], [-1.91, -4.65, 21.48], [-9.11, -9.48, 21.47], [-10.39, -6.61, 19.78], [-3.22, -1.82, 19.78], [-2.91, -7.65, 19.05], [-1.6, -3.65, 19.2], [-3.25, -5.22, 18.44], [-10.53, -10.0, 18.56], [-6.64, -4.88, 28.89], [-9.89, -4.73, 28.9], [-5.57, -8.84, 28.07], [-9.56, -7.03, 28.07], [-7.12, -6.84, 27.56], [-3.78, -7.21, 27.54], [-5.17, -4.36, 25.82], [-8.47, -4.06, 25.82], [-8.23, -9.92, 25.13], [-6.91, -5.96, 25.13], [-8.66, -7.54, 24.41], [-5.34, -7.83, 24.42], [-6.67, -5.0, 22.83], [-9.99, -4.67, 22.83], [-5.58, -8.81, 22.1], [-9.53, -7.06, 22.13], [-7.15, -6.9, 21.41], [-3.84, -7.22, 21.39], [-5.1, -4.37, 19.78], [-8.49, -4.06, 19.77], [-8.17, -9.92, 19.17], [-6.86, -5.88, 19.08], [-8.55, -7.52, 18.47], [-5.3, -7.78, 18.4], [-9.26, -12.84, 28.89], [-2.01, -8.14, 28.9], [-8.2, -16.8, 28.07], [-1.67, -10.44, 28.07], [-9.75, -14.81, 27.56], [-6.41, -15.18, 27.54], [-7.79, -12.33, 25.82], [-0.59, -7.47, 25.82], [-0.35, -13.34, 25.13], [-9.54, -13.93, 25.13], [-0.77, -10.95, 24.41], [-7.97, -15.8, 24.42], [-9.3, -12.98, 22.83], [-2.11, -8.1, 22.83], [-8.24, -16.77, 22.11], [-1.67, -10.5, 22.11], [-9.8, -14.87, 21.43], [-6.49, -15.17, 21.45], [-7.81, -12.31, 19.77], [-0.59, -7.45, 19.78], [-0.32, -13.36, 19.06], [-9.56, -13.86, 19.11], [-0.73, -10.98, 18.46], [-7.96, -15.71, 18.49], [-4.01, -10.57, 28.89], [-7.26, -10.42, 28.9], [-2.94, -14.53, 28.07], [-6.93, -12.72, 28.07], [-4.5, -12.53, 27.56], [-1.15, -12.9, 27.54], [-2.54, -10.05, 25.82], [-5.84, -9.75, 25.82], [-5.6, -15.61, 25.13], [-4.28, -11.65, 25.13], [-6.03, -13.23, 24.41], [-2.72, -13.52, 24.42], [-4.04, -10.7, 22.83], [-7.34, -10.37, 22.84], [-2.98, -14.5, 22.11], [-6.93, -12.77, 22.12], [-4.55, -12.6, 21.43], [-1.23, -12.91, 21.4], [-2.55, -10.04, 19.78], [-5.82, -9.76, 19.75], [-5.59, -15.64, 19.14], [-4.27, -11.63, 19.1], [-5.96, -13.26, 18.49], [-2.71, -13.51, 18.45]], "largest_force_eV_per_A": 0.028}, "run_times": ["structure search with the learned potential PET-MAD and D3 (216 atoms): 371 s on 16 vCPUs (AMD EPYC).", "r²SCAN+rVV10 relaxation of a slab in our DFT code, 3 runs (96 to 216 atoms): 77 to 784 s each on 16 vCPUs (AMD EPYC, Intel Xeon).", "r²SCAN+rVV10 single point of a slab in our DFT code (216 atoms): 1,014 s on 60 vCPUs (Intel Xeon).", "r²SCAN+rVV10 single point of a slab in our DFT code, 2 runs (96 to 120 atoms): 185 to 235 s each on 16 vCPUs (AMD EPYC)."]}